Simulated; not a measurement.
{"formula": "TiO2", "space_group": "I4_1/amd", "property": "point defect", "of": {"defect": "Hf on Ti's site"}, "method": {"name": "HSE06 supercell at one k-point, with the atoms relaxed from where r²SCAN left them after a search in PBEsol, and corrected for its size, with r²SCAN's changes of energy in a larger supercell of 144 atoms", "program": "VASP 6.6.1, with our DFT code for the band gap and the permittivities, and pydefect 0.10.1 for the correction", "known_error": "Twelve levels of V to Ni in five semiconductors, none an oxide or halide, lay 0.2 eV too near the valence band on average and up to 0.75; those tests had no larger supercell, no relaxation in the hybrid and no 4d or 5d guest. This method failed a later check on impurities of many sorts, though it would have passed without the cases in Ge. It missed 11 of 52 measured levels, and we allowed at most a fifth. With each missed one put at a band edge, it was off by 17% of the gap on average, and a guess of mid-gap by 24%. That leaves out 54 more, which it hadn't settled or hadn't been run for. Of the 33 in hosts other than Ge it missed 2, and was off by 9%, against that guess's 24%."}, "notes": ["Charges from +2 to −2 were calculated, in a supercell of 72 atoms whose images lie 9.6 Å apart. There, at one mean-value k-point, away from Γ, VASP relaxed 18 defect structures with PBEsol, and then, with r²SCAN, the best at each charge that the defect held. A relaxation stops, often at its first step in the second functional, once it is predicted to gain under 4 meV more in the first or 8 meV in the second, and that gain is counted. One that runs out of steps may have up to 50 meV left. The size correction (after Kumagai and Oba) uses a static permittivity of 27 to 57 by axis.", "Where Hf has a partly filled d or f shell, its levels are less sure, since its starting structures and spins come from semilocal functionals, and a hybrid too can misplace such a shell.", "An electron that might trap itself beside it wasn't sought. This Hf has no valence electron left to give once the defect's charge is 0, so at +2 the further holes are on the host's atoms. Only the nearest neighbours are listed, so longer bonds may be left out.", "In such a compound of Ti, HSE06's gap may be too wide as well as too narrow, and the levels' depths err with it.", "Spin–orbit coupling is left out, though it is strong in the 5d shell of Hf, so any level or spin that involves that shell is less sure.", "The remaining notes are on the crystal's structure and ground state.", "The gap in r²SCAN is typically 20 to 30% too narrow, by our tests."], "caution": "Some of these results are doubtful; see the notes after them.", "structure": {"origin_choice": 2, "cell": {"a": 3.778, "c": 9.583}, "sites": [["Ti", "4a", 0, 0.75, 0.125], ["O", "8e", 0, 0.25, 0.0823]], "relaxed_in": "r²SCAN", "starting_structure": "a measured one from the Crystallography Open Database"}, "values": {"host_band_gap_eV": 3.67, "stable_charges": null, "transition_levels": [{"charges": "+2/+1", "above_valence_band_eV": null, "below_conduction_band_eV": null}, {"charges": "+1/0", "above_valence_band_eV": null, "below_conduction_band_eV": null}]}, "ground_state": {"method": "r²SCAN", "program": "our DFT code", "energy_above_hull_meV_per_atom": 0, "magnetic_order": "none"}, "notes_on_the_results": {"notes": ["VASP then relaxed the perfect cell and three of the defect's structures in HSE06, on the same lattice. The perfect cell's atoms moved by up to 0.01 Å, which gained 0.03 eV, and the defect's structures were given the same moves beforehand. The valence-band top is the perfect cell's highest level, moved by r²SCAN's step from its k-point to the true top. The gap of 3.67 eV is HSE06's by our DFT code on r²SCAN's structure, plus the 0.03 eV by which relaxing widened it at the cell's k-point.", "The study in r²SCAN has these doubts. A hole traps itself beside it by 0.44 eV, and in the perfect crystal by 0.35 eV, so the defect hardly binds it, and the energy and levels at a charge of +1 aren't counted. Whether a charge more positive than 0 is stable isn't known, since that turns on an energy that this method can't give. The hybrid started only from its structures, so a level beside a charge of +1 isn't settled here either.", "With r²SCAN, VASP also relaxed the states that are stable or nearly so in a larger supercell, of 144 atoms whose images lie 12.2 Å apart, and corrected them likewise. That changed their energies by +0.11 eV at +2, +0.02 eV at +1 and 0.00 eV at 0. HSE06 wasn't run in that cell, and its energies at those charges are given the same changes.", "As the Fermi level rises through the gap, the defect's charge seems to go from +2 to +1, then 0. (+2/+1) isn't settled, and came out 0.38 eV above the valence-band top and 3.29 eV below the conduction-band bottom. (+1/0) isn't settled, and came out 0.55 eV above the valence-band top and 3.12 eV below the conduction-band bottom. No negative state was found to be stable in the gap.", "Counting from the valence-band top, the study from r²SCAN's energies, in HSE06's gap of 3.64 eV on r²SCAN's structure, has (+2/+1) unsettled at 0.13 eV; (+1/0) at 0.44 eV. That study's energy at a charge of +1 isn't plain r²SCAN's, whose self-interaction tends to spread a carrier. The trapped hole's energy is taken from its orbital, as calculated in the same structure without that carrier. Not all of that study's levels are settled.", "At a charge of 0, it has 6 O at 2.01 to 2.08 Å, where Ti had 6 O at 1.93 to 1.98 Å. At a charge of +1, with one unpaired electron and 71% of the atoms' spin on one O, it has 6 O at 2.01 to 2.26 Å, where Ti had 6 O at 1.93 to 1.98 Å. At a charge of +2, it has 6 O at 1.94 to 2.09 Å, where Ti had 6 O at 1.93 to 1.98 Å, and 2 O atoms have moved 0.8 Å off their sites, and two O have formed a bond of 1.48 Å.", "The defect's own relaxation in HSE06 gained 0.06 eV at +2, 0.04 eV at +1 and 0.00 eV at 0. With self-interaction taken out, the study in r²SCAN traps a hole 0.44 eV from the valence-band top, at a charge of +1. Methods can differ by half an eV or more on such a carrier, even on one structure.", "The following capture's numbers are only for information, and aren't settled, since its level isn't. At a charge of +1 the defect can capture an electron from the conduction-band bottom, which frees 3.12 eV. The atoms then move, by 2.3 amu^½ Å in mass-weighted distance, and give 1.39 eV to phonons, so the emission peaks at 1.73 eV. Of that relaxation, 0.28 eV is the correction for the cell's size, mostly for the ions' polarisation beyond it. The motion and its forces are only those within the cell. By the forces that set off that motion, the phonons' mean energy is 58 meV, and so the Huang–Rhys factor is 24. That makes the band 0.67 eV wide at half its height in the cold, and 0.74 eV at 300 K. The two states' parabolas cross 0.54 eV up, which is the classical barrier to capture without light. Any error in HSE06's gap passes into these energies.", "This defect has settled charges or levels only in r²SCAN, so no other functional confirms them. The defect wasn't calculated in DD-RSH-CAM."]}, "run_times": {"this_property": ["Our DFT code, r²SCAN single point (6 atoms, 147 k-points): 3 s on 4 vCPUs (AMD EPYC).", "Our DFT code, HSE06 single point with band energies (6 atoms, 147 k-points, bands at 5 k-points): 23 s on 16 vCPUs (AMD EPYC).", "Our DFT code, r²SCAN single point with band energies (6 atoms, 243 k-points, bands at 4 k-points): 7 s on 4 vCPUs (AMD EPYC).", "Our DFT code, r²SCAN DFPT Γ-point phonons, permittivity and Born charges with their ground state (6 atoms, 200 k-points, further k-points of its own for the field's response): 23 s on 4 vCPUs (Intel Xeon).", "pydefect, finite-size charge corrections, 26 runs: 2 to 5 s each on 4 vCPUs (AMD EPYC), summing to 73 s.", "Its runs, timed or not, include those on the perfect crystal, and the semilocal search for the defect's structures."]}}